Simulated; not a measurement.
{"fragment": "HCOOH", "formula": "CH2O2", "covered_by": "acac*, 2 in the cell, or 1.3 a nm²", "abbreviations": {"acac": "acetylacetonate, C5H7O2"}, "face": "Rh(111)", "about": "Part of a network of reactions for the thermal atomic layer deposition of Rh on itself. The slab was cut from the crystal at rev-vdW-DF2's lattice (a = 3.811 Å), and is 6.6 Å thick, with its lowest 50% of atoms held. In rev-vdW-DF2's tests of this slab with Cl, CO and an adatom, a finer k-mesh than the energies' moved an energy of adsorption by up to 0.01 eV (0.6%), a wider cell (where the site was the same) by 0.04 eV (2.1%), and more held layers by 0.06 eV (3.0%), where the percentages are of those energies' mean size. The clean slab has no moment in rev-vdW-DF2, but r²SCAN+rVV10 has a magnetic state that is 3 meV an atom lower, which isn't used.", "method": "Plane-wave PAW DFT in our DFT code. rev-vdW-DF2 made the structures and vibrations, from starts that learned potentials proposed, and r²SCAN+rVV10, optB88-vdW and RPBE are single points on those structures. optB88-vdW is close kin to rev-vdW-DF2, so their agreement shows little. RPBE has no dispersion, so it binds large fragments too weakly, to the slab and to each other. A star marks what is adsorbed. Energies are electronic, with no zero-point energy unless they say so. PET-MAD ran with D3 dispersion. The slab is Rh100, with its lowest 50 atoms held, in a cell of 1.57 nm² by 25 Å, with a dipole correction. Its k-mesh is 2×2 shifted for structures and 3×3 for energies, which are extrapolated from a Gaussian smearing of 0.2 eV. Each energy had a search for lower electronic states. rev-vdW-DF2's also tested for a magnet, and the other methods have spin only where it found one. In a bond or a structure the slab's atoms are marked (s) and the layer's (l), and z is from the slab's highest atom under the layer alone. Atoms count as bonded within 1.22 times the sum of their covalent radii plus 0.1 Å, and hollows of different stacking aren't told apart. Wavenumbers are with the slab held still, so by the reduced mass the stretch of a bond to one of its atoms is too low, by up to about half where that atom is much the lighter. The layer is held still too, so the stretch of a heavy atom's bond to one of its light atoms can be several times too low. The layer's copies are spectators, and whatever the equation names is added to them. Every structure has that same count, which stay whole on the slab but are arranged anew, and its energy is taken against the layer alone, as its own search arranged it, which needn't be the lowest way. What is added can squeeze the spectators into the rest of a small cell, which can cost more than on a wide face at this coverage. Only a metal atom that is added, bare or in a complex, may bond to spectators, and not if one of its ligands is their like. Any other bond to one counts as another species, and so as another step. Whether such a layer would form, or last at a process's temperature, isn't tested here.", "the_layer_alone_in_rev-vdW-DF2": {"copies_by_their_bonds": {"C to 1 Rh (×3); O to 1 Rh; O to 2 Rh": 2}}, "known_errors": ["Against 9 binding energies of H, O and small molecules on Ru, Rh and Ir, derived from measurements, the mean absolute error was 0.33 eV (29% of the mean size) in rev-vdW-DF2, 0.49 (43%) in r²SCAN+rVV10, 0.33 (29%) in optB88-vdW and 0.29 (25%) in RPBE. In rev-vdW-DF2, all of them were too strong. RPBE's error is mostly that of NH₃ and two alkanes, which it binds too weakly or not at all. In rev-vdW-DF2, 7 differences between them of over 0.2 eV (0.61 on average) were 25% off, and 100% had the right sign. So rev-vdW-DF2 missed our pass mark (0.2 eV and 25%, with differences under 50% off and 85% right in sign). Trends between faces are barely tested. No measured case had a halogen, a precursor or a large ligand, or was on Mo or a compound.", "That check is of clean faces. Among spectators only two values were checked, water's binding among O on Ru and CO's barrier to burning among O on Rh (with 0.44 of a layer, against the measured 0.5), and the mean absolute error was 0.18 eV (20% of the mean size) in rev-vdW-DF2, 0.33 (37%) in r²SCAN+rVV10, 0.18 (21%) in optB88-vdW and 0.27 (30%) in RPBE. These are too few for a pass.", "A lower arrangement may exist. A fragment that is no step's reactant has seldom had such a start.", "Of 161 random states and tops on covered faces, a search twice as long from another seed found one lower by over 0.1 eV for 29 (18%), by 1.12 eV at most, and only a higher one for 25. It found one for 1 of the 2 that had none.", "In 14 random cases with no spin in the narrower cells, VASP's r²SCAN+rVV10 gave the saddles' heights over their two ends within 0.008 eV of this program's on average (1.0% of their mean size), and 0.04 eV at worst."], "search": "The learned potential PET-MAD relaxed 73 starts, and then 32 changes to the lowest. Some were set aside, as it broke up (6 starts). Another learned potential relaxed the lowest again. DFT relaxed 4 of the proposed structures.", "reaction": "HCOOH(g) → HCOOH*", "its_energy_eV": {"covered": {"rev-vdW-DF2": -0.83, "r²SCAN+rVV10": -1.05, "optB88-vdW": -0.89, "RPBE": 0.05, "range": "1.10 eV, 156% of their mean size (0.22 eV without RPBE)", "signs": "differ, but only by RPBE's"}}, "in_rev-vdW-DF2": {"bonded": "O to 1 Rh", "bonds_to_the_slab_Å": {"O1–Rh(s)": [2.27]}, "own_bonds_Å": {"O1–C2": 1.24, "C2–H3": 1.11, "C2–O4": 1.29, "O4–H5": 1.08}, "bader_charge_e": -0.03, "bader_charges_e": {"O1": -1.16, "C2": 1.59, "H3": 0.06, "O4": -1.16, "H5": 0.63}, "work_function_eV": {"the_layer_alone": 4.63, "with_it": 4.5}, "wavenumbers_cm-1": "49 78 125 171 198 273 698 978 1066 1276 1357 1486 1524 1965 2925", "to_the_nearest_spectators_Å": ["H5–O(l) 1.39", "O1–H(l) 2.17"], "structure_Å": "O1 0.00 0.00 2.15; C2 -0.88 0.02 3.03; H3 -0.88 -0.76 3.81; O4 -1.84 0.87 3.17; H5 -1.71 1.74 2.54; Rh(s) 0.20 0.20 -0.10; O(l) -1.36 2.92 1.89; H(l) 1.90 -1.02 2.36"}, "notes": ["So that value says nothing of the layer's effect, and isn't given."], "run_times": ["a search for a fragment's layers with the learned potential PET-MAD (226 atoms): 5,466 s on 16 vCPUs (AMD EPYC).", "anneals by molecular dynamics, and relaxations with a learned potential, and not DFT (128 atoms): 128 s on one shared H100.", "relaxations with a learned potential, and not DFT, 2 runs (128 to 133 atoms): 2 to 5 s each on one shared H100.", "rev-vdW-DF2 relaxation of a slab in our DFT code, 8 runs (128 to 133 atoms): 183 to 468 s each on 16 vCPUs (AMD EPYC, Intel Xeon).", "rev-vdW-DF2 single point on a slab in our DFT code, with a search for lower electronic states, 4 runs (128 to 133 atoms): 55 to 1,745 s each on 16 vCPUs (AMD EPYC, Intel Xeon).", "a search for a fragment's poses with the learned potential PET-MAD (105 atoms): 525 s on 16 vCPUs (AMD EPYC).", "a search for a fragment's poses among spectators with the learned potential PET-MAD (133 atoms): 1,250 s on 16 vCPUs (Intel Xeon).", "r²SCAN+rVV10 single point on a slab in our DFT code, with a search for lower electronic states, 2 runs (128 to 133 atoms): 434 to 882 s each on 16 vCPUs (AMD EPYC, Intel Xeon).", "optB88-vdW single point on a slab in our DFT code, with a search for lower electronic states, 2 runs (128 to 133 atoms): 114 to 169 s each on 16 vCPUs (AMD EPYC).", "RPBE single point on a slab in our DFT code, with a search for lower electronic states, 2 runs (128 to 133 atoms): 96 to 110 s each on 16 vCPUs (AMD EPYC).", "rev-vdW-DF2 force constants of an adsorbate by finite differences in our DFT code (133 atoms): 1,490 s on 16 vCPUs (AMD EPYC)."]}